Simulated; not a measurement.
{"formula": "Nd3S2Cl5", "space_group": "P2_1/c", "property": "orbital make-up of the electronic states", "method": {"name": "r²SCAN+rVV10, with Löwdin's projections of the states", "program": "our DFT code", "known_error": "In our tests on 61 crystals, our DFT code and VASP agreed within 0.05 eV on a centre and 1 point on a share nine times in ten, but another choice of orbitals often changes a share by 10 to 60% of itself, and typically moves a centre by 0.1 eV, or by 0.3 for an early metal's d and 0.7 for a metal's p."}, "notes": ["Our DFT code projects the states on free atoms' orbitals, made orthogonal by Löwdin's method, and our own script averages over energy, so counts and shares are approximate.", "A shell's centre is the mean energy of the middle 80% of its filled states, over all its element's atoms, and its marks are the means around their 10% and 90% points. Its count includes its share of the bonds, so a formally empty shell has one too.", "Energies are from the valence-band top, and states are counted down to −17 eV. A shell may have gaps between its marks, so its centre is a mean and needn't be a level. Weight in a distant band can pull a mark far out, and the centre too.", "The shares of the highest filled and the lowest empty state are means over any states that are degenerate with them. Those within 0.3 eV can differ, since a flatter band nearby can outweigh that state.", "The rest of the states lies in shells that aren't named, such as most elements' outer s, or in no orbital, as between the atoms. Most metals' empty p shells aren't projected on, so their neighbours' counts and shares take in part of that weight.", "The d shell of Nd is wide enough to take in part of the neighbours' states, so its weight in the filled states can be too high.", "The remaining notes are on the crystal's structure and ground state.", "Nd is calculated as trivalent, with its 4f electrons held in the core, so their moment and levels are left out. Its PAW file is pslibrary's, regenerated with an added f projector that was set by agreement with VASP.", "The gap in r²SCAN+rVV10 is usually too narrow, but the 4f levels that are left out, above all Pr's and Tb's, can really lie inside a wide gap, and make the real one narrower still."], "values": {"filled_shells": {"Nd 5d": {"electrons_per_atom": 1.7, "centre_eV": null, "lower_mark_eV": null, "upper_mark_eV": -0.6}, "S 3p": {"electrons_per_atom": 4.7, "centre_eV": -1.03, "lower_mark_eV": -2.7, "upper_mark_eV": -0.2}, "Cl 3p": {"electrons_per_atom": 5.4, "centre_eV": -2.63, "lower_mark_eV": -3.8, "upper_mark_eV": -1.3}}, "shares_within_0.3_eV_of_the_valence_band_top_percent": {"S 3p": 75, "Cl 3p": 13, "Nd 5d": 9, "the rest": 3}, "shares_within_0.3_eV_of_the_conduction_band_bottom_percent": {"Nd 5d": 87, "Cl 3p": 4, "S 3p": 2, "the rest": 8}, "shares_of_the_highest_filled_state_percent": {"S 3p": 73, "Cl 3p": 16, "Nd 5d": 8, "the rest": 3}, "shares_of_the_lowest_empty_state_percent": {"Nd 5d": 87, "Cl 3p": 3, "S 3p": 1, "the rest": 9}}, "structure": {"cell": {"a": 21.81, "b": 6.549, "c": 7.064, "beta": 97.77}, "sites": [["Nd", "4e", 0.0957, 0.0448, 0.2077], ["Nd", "4e", 0.2492, 0.0437, 0.8611], ["Nd", "4e", 0.4006, 0.044, 0.3376], ["S", "4e", 0.1679, 0.1857, 0.5367], ["S", "4e", 0.3264, 0.1858, 0.6001], ["Cl", "4e", 0.0109, 0.2318, 0.9001], ["Cl", "4e", 0.1264, 0.6679, 0.3839], ["Cl", "4e", 0.2552, 0.6357, 0.7297], ["Cl", "4e", 0.3816, 0.6498, 0.4783], ["Cl", "4e", 0.4819, 0.1773, 0.6626]], "relaxed_in": "r²SCAN+rVV10", "starting_structure": "a calculated one from the Materials Project"}, "ground_state": {"method": "r²SCAN+rVV10", "program": "our DFT code", "energy_above_hull_meV_per_atom": 0, "magnetic_order_without_4f_moments": "none"}, "notes_on_the_results": {"notes": ["Part of Nd 5d lies far down, among the s bands, which pull its lower mark down to −12.5 eV, and can pull its centre too, which comes out at −3.32 eV, so neither is given as a value."]}, "run_times": {"this_property": ["Our DFT code, r²SCAN+rVV10 single point with density of states (40 atoms, 48 k-points, 216-point k-mesh for the density of states): 3.2 min on 16 vCPUs (AMD EPYC)."]}}